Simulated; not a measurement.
{"property": "capture of carriers at a defect's level", "host": "β-Ga₂O₃", "formula": "Ga2O3", "space_group": "C2/m", "defect": "N on a site of O next to Zn on a site of Ga", "symbol": "N_O–Zn_Ga", "level": "(-1/-2)", "lies_on": "site 2 of Ga's 2 kinds (6 O at a mean 2.00 Å in the crystal) and site 3 of O's 3 kinds (3 Ga at a mean 1.87 Å in the crystal)", "method": "Every value is calculated by DFT, and not measured, in our plane-wave PAW DFT code. Each is under its method's name: the screened hybrid HSE06; DD-r²SCAN, which is r²SCAN with a share of 1/ε∞ = 0.265 of unscreened exact exchange; the middle-range hybrid HISS; or plain r²SCAN, whose gap is too narrow. The cell has 170 sites, on r²SCAN's lattice, with one mean-value k-point and smooth cutoffs centred on 510 eV (HSE06 and HISS) and 540 eV (DD-r²SCAN and r²SCAN). Each charge's start came from a search of many sites, shapes and spins in r²SCAN and HSE06, on an earlier build. HSE06 relaxed those starts. To find two states that a downhill path joins, one charge's structure is then given the other charge and relaxed. Each method relaxed both states at those spins, and followed each along the line through the minima, with closed shells kept unpolarised. Lower electronic states were searched for at both minima's structures, and not at the other points. The points take a looser SCF tolerance than the default, which moved a test's energy by under 0.2 meV. Where the carrier leaves its orbital on the defect, the difference of the two curves is extended as a straight line. Levels have Kumagai and Oba's correction (Phys. Rev. B 89, 195205), and count from that method's own band edges. The ions beyond the cell are added, as a second vibration that a point charge displaces, to the relaxation energies, Huang–Rhys factors, light, barriers and cross-sections. Cross-sections follow Alkauskas, Yan and Van de Walle (Phys. Rev. B 90, 075202), on each method's anharmonic curves. All take HSE06's electron–phonon coupling with the bands within 26 meV of the edge, uncorrected for the cell's charge, and a point charge's Sommerfeld factor at HSE06's harmonic mean mass. That analysis is by our own code. There is no spin–orbit coupling, dispersion term, vibrational entropy or narrowing of the gap by vibrations.", "lab_check": {"result": "This kind missed most of the marks that were set before it was compared with measurements. Only its levels passed. The figures are HSE06's, mostly for Si, Ge and GaN, and no gate oxide or silicon nitride was checked.", "levels": "Passed in HSE06 and DD-r²SCAN, and missed in the other two. 55 of 57 were found, and missed by 0.13 eV on average (10% of the gap), and by up to 0.67. DD-r²SCAN's missed by 0.13, HISS's by 0.18 and r²SCAN's by 0.28. Differences within a host missed by 0.14 eV, which is 90% of their mean size, though those over 0.2 eV had the right sign in 93% of pairs. The only three in oxides (Ga₂O₃ and ZnO) were all about 0.4 eV too shallow (34 to 71% of their depth). HSE06's gaps of GaN and AlN are 8% too narrow, and the other hybrids' 5 to 16% too wide. Oxides' gaps may be further off.", "relaxation_energies": "Missed. 20 were too large by 0.17 eV on average (53% of the measured mean), as an offset and not a factor, and the other hybrids' were larger still. In GaN about 0.07 eV of that comes from how the measured ones are defined. Changes within a host were good to 28%, and those over 0.1 eV had the right sign in 96% of pairs. Ten phonon energies were 37% too low, largely as they leave out the ions beyond the cell.", "light": "Missed. All 16 energies were too low, by 0.45 eV on average (17%; DD-r²SCAN's missed by 12% and HISS's by 11%) and by up to 1.3 in ZnO, though changes over 0.2 eV within a host all had the right sign. Ten widths in GaN were within 11% on average, but their order was unreliable.", "cross_sections": "Missed badly. 30 of 44 got a value. The 16 that release under three times their relaxation energy were off by a median factor of 10, and by up to 10⁵. The other 14 were off by a median factor of about 6,000, and by up to 10¹⁰ or more, nearly all too low, as were all 7 at attractive centres.", "barriers": "Missed. The cross-sections' own had a value for only 11, which missed by 0.02 eV on average, or as much as their size. Of the 16 classical barriers on the curves, 8 were under 0.1 eV, and the rest were 0.12 to 2.3 eV. So a high barrier or a small cross-section here doesn't show that the real capture is slow."}, "known_error": "A random sample, of 69 levels of 25 defects, was repeated in HSE06 in a cell about twice as large, at one k-point. In gaps over 2 eV the levels moved by 0.3% of the gap on average, the relaxation energies by 1.5% of their mean and the barriers by 5% of theirs. In narrower gaps those were 1.3%, 7% and 27%, the last mostly in a few cases. Cross-sections typically moved under twofold, but at worst by over 10⁵ (in Ge). By the later, fuller set of those repeats, about one in nine distances between the minima, and one in seven Huang–Rhys factors, moved by 10% or more. Searching 26 crossings in all coordinates changed their barriers by about 20% of their mean, and lowered 5 by over 0.1 eV. In a small cell, VASP's HSE06 repeated 172 sums of the two relaxation energies to 0.3% of their mean in the wider gaps, and to 0.5% in the narrower. In one more it ended in another electronic state, and was 55% higher. A barrier that rests on an extended curve is rough. Searching 61 defects again, with three times the random moves, found a lower state at 7 of their 183 stable charges (4%).", "definitions": "Q is the mass-weighted distance along the straight line from the higher charge's minimum (x = 0) to the lower's (x = 1). A charge's relaxation energy is its energy at the other's structure above its own minimum. Its phonon energy is from the cell's curvature along Q about that minimum, and its Huang–Rhys factor counts the phonons in its relaxation. A barrier on the curves is the least classical energy at which the two states meet, with the carrier at its band's edge. Tunnelling or a crossing off the line can make a real activation energy far lower, and a repulsive centre's field adds to it. Marcus's is (released − λ)²/4λ, for the mean relaxation energy λ, where the two are within twofold. A capture is inverted if it releases more than the final charge's relaxation energy. Light's energies are vertical ones, between the level and that band's edge. They're given where they lie in the gap and both charges keep the carrier on the defect, and don't show that it glows. A width is at half height, for a Gaussian. It takes one vibration along the line for all those in the cell, and so is narrower than they would give wherever soft and stiff ones both take part. A cross-section is for direct capture by many phonons alone, into one final structure, and is the coefficient over √(3kT/m), with the density-of-states mass. It leaves out capture through excited or hydrogen-like states, other vibrations, Auger capture and light, so a real one can be far larger. The carrier is taken to be in its band, though many oxides trap holes by themselves. A host's atom between the sites, with an empty site beside it, has sometimes just swung aside by about 1 Å, with its bonds whole. A small v is a vacancy.", "notes_with_values_in_HSE06_unless_they_name_another_method": ["In this host HSE06 traps a hole with no defect, about 0.24 eV from its band's edge. So a defect binds one only by as much as its level is deeper than that.", "Some of these results are doubtful; see the notes after them."], "band_gap_eV": {"HSE06": 4.21, "DD-r²SCAN": 5.54, "HISS": 5.39, "r²SCAN": 3.02}, "level_above_valence_band_eV": {"HSE06": 3.68, "DD-r²SCAN": 4.58, "HISS": 4.46, "r²SCAN": 2.85}, "distance_between_the_minima_u½Å": {"HSE06": 1.93, "DD-r²SCAN": 1.92, "HISS": 1.93, "r²SCAN": 1.85}, "longest_move_of_an_atom_Å": {"HSE06": 0.19, "DD-r²SCAN": 0.18, "HISS": 0.18, "r²SCAN": 0.2}, "part_of_each_relaxation_energy_from_ions_beyond_the_cell_eV": 0.3, "states": [{"charge": -1, "net_spin_μB": 1, "structure_in_HSE06": "One Zn lies on a 6-fold site of Ga, with 1 N at 1.98 Å and 5 O at 2.04 to 2.26 Å. One N lies on a 3-fold site of O, with 2 Ga at 1.86 Å and 1 Zn at 1.98 Å. Those two atoms are 1.98 Å apart.", "relaxation_energy_eV": {"HSE06": 1.03, "DD-r²SCAN": 1.08, "HISS": 1.1, "r²SCAN": 0.94}, "phonon_energy_meV": {"HSE06": 41, "DD-r²SCAN": 42, "HISS": 42, "r²SCAN": 40}, "Huang_Rhys_factor": {"HSE06": 22.0, "DD-r²SCAN": 22.0, "HISS": 23.0, "r²SCAN": 20.0}}, {"charge": -2, "net_spin_μB": 0, "structure_in_HSE06": "One Zn lies on a 6-fold site of Ga, with 1 N at 1.90 Å and 5 O at 2.08 to 2.33 Å. One N lies on a 3-fold site of O, with 2 Ga at 1.79 Å and 1 Zn at 1.90 Å. Those two atoms are 1.90 Å apart.", "relaxation_energy_eV": {"HSE06": 1.04, "DD-r²SCAN": 1.1, "HISS": 1.13, "r²SCAN": 0.92}, "phonon_energy_meV": {"HSE06": 42, "DD-r²SCAN": 43, "HISS": 44, "r²SCAN": 41}, "Huang_Rhys_factor": {"HSE06": 21.0, "DD-r²SCAN": 22.0, "HISS": 23.0, "r²SCAN": 19.0}}], "electron_capture": {"reaction": "N_O–Zn_Ga(-1) + e⁻ → N_O–Zn_Ga(-2)", "centre": "repulsive", "energy_released_eV": {"HSE06": 0.53, "DD-r²SCAN": 0.96, "HISS": 0.93, "r²SCAN": 0.17}, "barrier_on_the_curves_eV": {"HSE06": 0.06, "DD-r²SCAN": 0.0, "HISS": 0.01}, "Marcus's_barrier_eV": {"HSE06": 0.06, "DD-r²SCAN": 0.0, "HISS": 0.01, "r²SCAN": 0.16}, "absorbed_light_that_frees_the_carrier_eV": {"HSE06": 1.56, "DD-r²SCAN": 2.04, "HISS": 2.03, "r²SCAN": 1.11}, "direct_multiphonon_cross_section_at_300_K_cm²": {"HSE06": 1.2e-19, "DD-r²SCAN": 1e-18, "HISS": 8.4e-19, "r²SCAN": 2.4e-21}, "its_range_among_the_hybrids_in_decades": 0.9, "in_HSE06": {"coupling_eV_per_u½Å": 0.0032, "coupling_taken_at": "N_O–Zn_Ga(-2)", "Sommerfeld_factor_at_300_K": 0.029, "coefficient_at_300_K_cm³_per_s": 2.6e-12, "cross_section_cm²": {"150 K": 2.7e-20, "450 K": 2.4e-19}, "its_activation_energy_near_300_K_eV": 0.05}}, "hole_capture": {"reaction": "N_O–Zn_Ga(-2) + h⁺ → N_O–Zn_Ga(-1)", "centre": "attractive", "energy_released_eV": {"HSE06": 3.68, "DD-r²SCAN": 4.58, "HISS": 4.46, "r²SCAN": 2.85}, "barrier_on_the_curves_eV": {"DD-r²SCAN": "over 2.5", "HISS": "over 2.5"}, "Marcus's_barrier_eV": {"HSE06": 1.69, "DD-r²SCAN": "over 2.5", "HISS": "over 2.5", "r²SCAN": 0.99}, "emitted_light_eV": {"HSE06": 2.65, "DD-r²SCAN": 3.5, "HISS": 3.36, "r²SCAN": 1.91}, "its_width_at_0_K_eV": {"HSE06": 0.54, "DD-r²SCAN": 0.56, "HISS": 0.56, "r²SCAN": 0.52}, "doubts_on_the_cross_section": "In HSE06 the capture releases over three times its relaxation energy, where one vibration gives far too little, and other routes usually take over. An attractive centre often captures much faster through its hydrogen-like states.", "direct_multiphonon_cross_section_at_300_K_cm²": {"HSE06": "under 1e-24", "DD-r²SCAN": "under 1e-24", "HISS": "under 1e-24", "r²SCAN": 1.8e-22}, "in_HSE06": {"coupling_eV_per_u½Å": 0.011, "coupling_taken_at": "N_O–Zn_Ga(-1)", "Sommerfeld_factor_at_300_K": 56.0}}, "agreement_between_methods": {"the_level_lies": {"in the gap's upper half": "HSE06, DD-r²SCAN, HISS and r²SCAN"}, "the_lower_barrier_on_the_curves_is": {"the electron's": "HSE06, DD-r²SCAN, HISS and r²SCAN"}, "the_electron's_capture_is": {"not inverted": "HSE06, DD-r²SCAN, HISS and r²SCAN"}, "the_hole's_capture_is": {"inverted": "HSE06, DD-r²SCAN, HISS and r²SCAN"}, "range_of_λ_among_the_hybrids_as_percent_of_its_mean": 7}, "atoms_in_HSE06": {"orbital_that_takes_the_carrier": "By Löwdin's projections at x = 0.5 and one k-point, which can make like atoms differ, it has 77% on N1 (mostly p), and 1% on the half of the atoms that is furthest from the defect.", "bonds_and_near_distances_that_change_most_Å_from_-1_to_-2": ["Zn1–N1 1.983 → 1.896", "Ga1–N1 1.861 → 1.785", "Ga2–N1 1.861 → 1.785", "O5–Zn1 2.264 → 2.326", "O4–Zn1 2.261 → 2.318", "Ga1–O7 1.878 → 1.930"], "columns": "atom | place at x = 0, in Å from the defect's middle | move to x = 1, in Å | moments at x = 0 and 1, in μB | Bader charges likewise", "nearest_atoms": ["Zn1 | 0.98 0.00 0.13 | -0.05 0.00 -0.03 | 0.03 0.00 | 1.36 1.33", "N1 | -0.98 0.00 -0.13 | 0.03 0.00 0.06 | 0.78 0.00 | -1.16 -1.64", "Ga1 | -1.98 1.54 -0.42 | 0.08 -0.07 0.02 | 0.04 0.00 | 1.90 1.86", "Ga2 | -1.98 -1.54 -0.42 | 0.07 0.07 0.02 | 0.04 0.00 | 1.90 1.86", "O1 | 1.40 -1.65 -1.01 | 0.06 -0.02 -0.01 | 0.01 0.00 | -1.33 -1.34", "O2 | 1.40 1.65 -1.01 | 0.06 0.02 -0.01 | 0.01 0.00 | -1.33 -1.34", "O3 | 2.89 0.00 0.95 | -0.03 0.00 0.00 | 0.00 0.00 | -1.34 -1.34", "O4 | 0.81 1.65 1.66 | 0.01 0.04 0.02 | 0.00 0.00 | -1.34 -1.34", "O5 | 0.80 -1.66 1.66 | 0.01 -0.04 0.03 | 0.00 0.00 | -1.34 -1.34", "O6 | -1.52 0.00 2.53 | -0.05 0.00 0.19 | 0.04 0.00 | -1.33 -1.34", "O7 | -3.32 1.55 0.89 | -0.01 0.01 0.00 | 0.00 0.00 | -1.35 -1.35"]}, "curves_in_HSE06": {"columns": "x | Q in u½Å | the cell's energy in eV above its own minimum, of N_O–Zn_Ga(-1) | of N_O–Zn_Ga(-2). Brackets mark a point that the curve leaves out, as one charge's electrons are changing their state there or before it, and a dash one that wasn't obtained.", "points": ["-1.89 | -3.65 | 2.597 | (4.916)", "-1.39 | -2.67 | 1.399 | (3.602)", "-0.91 | -1.75 | 0.599 | 2.466", "-0.44 | -0.84 | 0.140 | 1.485", "0.00 | 0.00 | 0.000 | 0.743", "0.25 | 0.48 | 0.046 | 0.423", "0.50 | 0.96 | 0.183 | 0.190", "0.75 | 1.44 | 0.411 | 0.048", "1.00 | 1.93 | 0.731 | 0.000", "1.43 | 2.75 | 1.493 | 0.144", "1.87 | 3.60 | 2.564 | 0.606", "2.32 | 4.46 | 3.923 | 1.407", "2.78 | 5.35 | (5.577) | 2.608"]}, "host_crystal": {"primitive_cell_Å": ["0.0000 3.0398 0.0000", "-1.3888 0.0000 5.6410", "6.1283 -1.5199 0.0022"], "supercell_matrix": [[-2, -2, -1], [-4, 1, 0], [1, -1, -2]], "nearest_image_Å": 12.6, "means_over_directions_in_r²SCAN": {"optical_permittivity": 3.78, "static_permittivity": 11.0, "mean_longitudinal_optical_phonon_meV": 80}, "masses_of_one_band_and_valley_in_HSE06": {"electron": {"density_of_states": 0.27, "harmonic_mean": 0.27}, "hole": {"density_of_states": 3.7, "harmonic_mean": 3.6}}}, "notes_on_the_results": {"notes_with_values_in_HSE06_unless_they_name_another_method": ["The level between the two charges' lowest states, which needs a change of site, is at 3.13 eV from the valence band's edge.", "In the search for starts this pair at -1 and -2 lay above its separated parts at every Fermi level, so there it isn't bound, and would last only while they can't move."]}, "run_times": ["HSE06 relaxation and search for lower electronic states in our DFT code, 4 runs (170 atoms): 26 to 35 s each on one H100.", "HSE06 in our DFT code: both charges' relaxations, the points of both curves, and the searches for lower electronic states (170 atoms): 198 s on one H100.", "HSE06 relaxation of the perfect supercell, and band edges in the primitive cell, in our DFT code (170 atoms): 19 s on one H200.", "HSE06 electron–phonon couplings with the band edges in our DFT code (170 atoms): 166 s on one H100.", "DD-r²SCAN in our DFT code: both charges' relaxations, the points of both curves, and the searches for lower electronic states (170 atoms): 280 s on one H100.", "DD-r²SCAN relaxation of the perfect supercell, and band edges in the primitive cell, in our DFT code (170 atoms): 17 s on one H200.", "HISS in our DFT code: both charges' relaxations, the points of both curves, and the searches for lower electronic states (170 atoms): 269 s on one H100.", "HISS relaxation of the perfect supercell, and band edges in the primitive cell, in our DFT code (170 atoms): 51 s on one H200.", "r²SCAN in our DFT code: both charges' relaxations, the points of both curves, and the searches for lower electronic states (170 atoms): 979 s on 32 vCPUs (Intel Xeon 6975P-C).", "r²SCAN relaxation of the perfect supercell, and band edges in the primitive cell, in our DFT code (170 atoms): 20 s on 32 vCPUs (AMD EPYC)."]}